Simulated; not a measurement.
{"material": "amorphous BLaO₃ on GaN", "family": "amorphous insulators on GaN and silicon carbide", "design": {"channel": "GaN", "host": "La", "guest": "B", "share": 0.5, "nitrogen": 0}, "what": "band alignment of amorphous BLaO₃ on GaN(0001)", "method": "The line-up is the mean of 10 stacks in r²SCAN, and the insulator's edges are the median of 6 vibrating cells in dielectric-dependent PBE0. All were quenched with the learned potential PET-MAD. The channel's edges are HSE06's, with spin–orbit coupling. The code is our DFT code, but for the channel's lattice and spin–orbit shift and the permittivity, which are VASP's. The interfaces are abrupt, with no interlayer. A stack has a gap if r²SCAN gives it over 0.3 eV at its one k-point. The others are averaged in, and the barriers are unsound if they are the majority. The optical permittivity is from r²SCAN in VASP.", "check_against_measurements": {"summary": "Barriers for holes were compared with 18 photoemission values from three groups, mostly of simple oxides on GaN. A change of insulator within one group's values was 0.63 eV off, against 1.03 eV for predicting no change, but among the metal oxides alone it was hardly better than predicting no change. Barriers for electrons failed the same check (1.6 eV off, no better than no change), and oxynitrides, the interface's own dipole and the other properties are unchecked.", "properties": {"barrier for holes": {"bar": "missed, with an error in a change of 0.63 eV, where 0.5 was allowed and predicting no change gives 1.03", "least_change_taken_as_resolved": "0.65 eV"}}, "failed": {"barrier for electrons": "an error in a change of 1.63 eV, against a bar of 0.50 and 1.60 for predicting no change"}}, "known_limit": "Against 12 measured cases on GaN and SiC, ten of this method's conduction edges were within about 0.8 eV, as often high as low. MgO's was about 3 eV too low, and that of an oxide of Al and Ti 1.5 eV too high. So a change in the barrier for electrons between insulators was no better than predicting none.", "caveats": ["By our own rule, a cell is partly crystallised if its cations' strongest Bragg peak is over half a perfect crystal's. Glassy ones have 0.15 to 0.4 of it, and some lie between.", "The hybrid's gaps of these glasses can miss those of real films by about 2 eV either way. Silica's is 9.9 eV against a measured 8.9 (Afanas'ev and Stesmans, 2000), and MgO's barriers on GaN are 2.3 eV for holes and 0.1 for electrons, against a measured 1.2 and 2.8 (Supardan and colleagues, 2019)."], "against_photoemission": "This very pair wasn't compared. In the check's La₂O₃ on GaN, the barrier for holes is 0.97 eV below one group's measured value. This design may miss by another amount.", "percent_of_stacks_with_a_gap": 100.0, "channel_gap_ev": 3.154, "values": {"electron_barrier_ev": 2.406, "hole_barrier_ev": 1.212, "insulator_gap_ev": 6.772, "density_g_cm3": 4.724, "optical_permittivity": 3.303}, "standard_errors_of_sampling": {"electron_barrier_ev": 0.143, "hole_barrier_ev": 0.126, "insulator_gap_ev": 0.051, "density_g_cm3": 0.072, "optical_permittivity": 0.046}, "partly_crystallised_but_counted_with_the_rest": {"stacks": "0 of 10", "cells_of_the_glass": "0 of 6"}, "definitions": "The barrier for holes is the channel's valence edge less the insulator's, and that for electrons is the insulator's conduction edge less the channel's. By our own rule, the glass's valence edge passes over one filled level for every 20 anions, which in oxides usually puts it 0.2 to 0.7 eV under the highest, and with nitrogen can put it further. Its conduction edge passes over up to as many empty levels that are spread over fewer than ten atoms.", "run_times": ["r²SCAN and HSE06 on the channel's crystal in our DFT code (4 atoms): 11 s on 16 vCPUs (Intel Xeon).", "melt, quench and vibrations of the glass with PET-MAD, 6 runs (105 atoms): 2,543 to 3,599 s each on 4 vCPUs (AMD EPYC).", "r²SCAN relaxation of the glass in our DFT code, 6 runs (105 atoms): 509 to 1,582 s each on 16 vCPUs (AMD EPYC, Intel Xeon).", "levels of the glass in our DFT code, once with HSE06 and twice with dielectric-dependent PBE0, 6 runs (105 atoms): 310 to 677 s each on 16 vCPUs (AMD EPYC, Intel Xeon).", "melt and quench of the insulator on the channel with PET-MAD, 10 runs (292 atoms): 1,561 to 2,858 s each on 16 vCPUs (AMD EPYC).", "r²SCAN relaxation of the stack in our DFT code, 10 runs (382 atoms): 406 to 1,367 s each on 16 vCPUs (AMD EPYC, Intel Xeon)."]}